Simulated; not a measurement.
{"series": "The ions of ZrHFₙ, in the gas", "what_changes": "the number of F ligands, n", "about": "These values are gathered from the members' own records, and the series may have further members that aren't given here. A pair of members is compared in the methods that have both. The methods disagree on it if two put it in opposite orders, each by more than any stated margin, and it's otherwise too close to tell if one is within that margin. Signs are counted likewise. A percentage is null where the mean size is within the margin. Agreement between methods doesn't show that they're right.", "quantities": [{"quantity": "the vertical ionisation energy, in eV", "methods_and_checks": ["Single points in PySCF, in a triple-zeta basis with diffuse functions (quadruple zeta for CCSD(T)), on ωB97X-D3(BJ) structures, with a shared spin–orbit shift and, unless the value is vertical, zero-point energy. A member may never have been made. The check that follows covers only the members that are marked as within it. On 24 measured vertical ionisation energies of transition metals' compounds (d⁰ and d¹⁰ halides and oxides, metallocenes and two carbonyls), ωB97M-V is off by a mean of 0.22 eV (2.3%), which passes the limit of 5% that was set beforehand, as do its trends."], "members": [{"member": "ZrH", "note": "The doublet of ZrH lies too close to its quartet to be sure of its spin.", "ωB97M-V": 6.43, "PBE0-D3(BJ)": 6.67, "r²SCAN-D4": 6.81, "B2GP-PLYP-D3(BJ)": 6.52, "CCSD(T)": 6.56}, {"member": "ZrHF", "ωB97M-V": 7.04, "PBE0-D3(BJ)": 7.2, "r²SCAN-D4": 7.26, "B2GP-PLYP-D3(BJ)": 7.12, "CCSD(T)": 7.14}, {"member": "ZrHF2", "ωB97M-V": 8.04, "PBE0-D3(BJ)": 8.11, "r²SCAN-D4": 8.06, "B2GP-PLYP-D3(BJ)": 8.09, "CCSD(T)": 8.08}, {"member": "ZrHF3", "ωB97M-V": 11.83, "PBE0-D3(BJ)": 11.57, "r²SCAN-D4": 11.42, "B2GP-PLYP-D3(BJ)": 11.61, "CCSD(T)": 11.71}], "agreement": {"margin": 0.05, "all methods": {"on_each_member's_sign": {"agree": 4, "disagree": 0}, "on_each_pair's_order": {"agree": 6, "disagree": 0}}, "PBE0-D3(BJ) against ωB97M-V": {"on_each_member's_sign": {"agree": 4, "disagree": 0}, "on_each_pair's_order": {"agree": 6, "disagree": 0}, "mean_difference": 0.0525, "mean_absolute_difference_as_percent_of_the_mean_size": 2.2, "mean_absolute_difference_in_changes_between_members_as_percent_of_their_mean_size": 9.2}, "r²SCAN-D4 against ωB97M-V": {"on_each_member's_sign": {"agree": 4, "disagree": 0}, "on_each_pair's_order": {"agree": 6, "disagree": 0}, "mean_difference": 0.0525, "mean_absolute_difference_as_percent_of_the_mean_size": 3.1, "mean_absolute_difference_in_changes_between_members_as_percent_of_their_mean_size": 14.9}, "B2GP-PLYP-D3(BJ) against ωB97M-V": {"on_each_member's_sign": {"agree": 4, "disagree": 0}, "on_each_pair's_order": {"agree": 6, "disagree": 0}, "mean_difference": 0.0, "mean_absolute_difference_as_percent_of_the_mean_size": 1.3, "mean_absolute_difference_in_changes_between_members_as_percent_of_their_mean_size": 5.6}, "CCSD(T) against ωB97M-V": {"on_each_member's_sign": {"agree": 4, "disagree": 0}, "on_each_pair's_order": {"agree": 6, "disagree": 0}, "mean_difference": 0.0375, "mean_absolute_difference_as_percent_of_the_mean_size": 1.2, "mean_absolute_difference_in_changes_between_members_as_percent_of_their_mean_size": 4.7}}}, {"quantity": "the adiabatic ionisation energy, in eV", "methods_and_checks": ["Single points in PySCF, in a triple-zeta basis with diffuse functions (quadruple zeta for CCSD(T)), on ωB97X-D3(BJ) structures, with a shared spin–orbit shift and, unless the value is vertical, zero-point energy. A member may never have been made. Each ion has the lowest form that any start reached. Other isomers weren't searched for, and may lie lower. The check that follows covers only the members that are marked as within it. On 23 measured adiabatic ionisation energies of transition metals' compounds (small oxides, carbonyls, Cp compounds and three monofluorides), ωB97M-V is off by a mean of 0.22 eV (2.9%), which passes the limit of 5% that was set beforehand, as do its trends."], "members": [{"member": "ZrH", "note": "The doublet of ZrH lies too close to its quartet to be sure of its spin.", "ωB97M-V": 6.42, "PBE0-D3(BJ)": 6.66, "r²SCAN-D4": 6.8, "B2GP-PLYP-D3(BJ)": 6.51, "CCSD(T)": 6.56}, {"member": "ZrHF", "ωB97M-V": 6.94, "PBE0-D3(BJ)": 7.08, "r²SCAN-D4": 7.13, "B2GP-PLYP-D3(BJ)": 7.02, "CCSD(T)": 7.04}, {"member": "ZrHF2", "ωB97M-V": 7.69, "PBE0-D3(BJ)": 7.71, "r²SCAN-D4": 7.67, "B2GP-PLYP-D3(BJ)": 7.74, "CCSD(T)": 7.72}, {"member": "ZrHF3", "ωB97M-V": 10.8, "PBE0-D3(BJ)": 10.6, "r²SCAN-D4": 10.55, "B2GP-PLYP-D3(BJ)": 10.67, "CCSD(T)": 10.78}], "agreement": {"margin": 0.05, "all methods": {"on_each_member's_sign": {"agree": 4, "disagree": 0}, "on_each_pair's_order": {"agree": 6, "disagree": 0}}, "PBE0-D3(BJ) against ωB97M-V": {"on_each_member's_sign": {"agree": 4, "disagree": 0}, "on_each_pair's_order": {"agree": 6, "disagree": 0}, "mean_difference": 0.05, "mean_absolute_difference_as_percent_of_the_mean_size": 1.9, "mean_absolute_difference_in_changes_between_members_as_percent_of_their_mean_size": 10.4}, "r²SCAN-D4 against ωB97M-V": {"on_each_member's_sign": {"agree": 4, "disagree": 0}, "on_each_pair's_order": {"agree": 6, "disagree": 0}, "mean_difference": 0.075, "mean_absolute_difference_as_percent_of_the_mean_size": 2.6, "mean_absolute_difference_in_changes_between_members_as_percent_of_their_mean_size": 15.1}, "B2GP-PLYP-D3(BJ) against ωB97M-V": {"on_each_member's_sign": {"agree": 4, "disagree": 0}, "on_each_pair's_order": {"agree": 6, "disagree": 0}, "mean_difference": 0.0225, "mean_absolute_difference_as_percent_of_the_mean_size": 1.1, "mean_absolute_difference_in_changes_between_members_as_percent_of_their_mean_size": 5.0}, "CCSD(T) against ωB97M-V": {"on_each_member's_sign": {"agree": 4, "disagree": 0}, "on_each_pair's_order": {"agree": 6, "disagree": 0}, "mean_difference": 0.0625, "mean_absolute_difference_as_percent_of_the_mean_size": 0.9, "mean_absolute_difference_in_changes_between_members_as_percent_of_their_mean_size": 4.0}}}, {"quantity": "the adiabatic electron affinity, in eV", "methods_and_checks": ["Single points in PySCF, in a triple-zeta basis with diffuse functions (quadruple zeta for CCSD(T)), on ωB97X-D3(BJ) structures, with a shared spin–orbit shift and, unless the value is vertical, zero-point energy. A member may never have been made. Each ion has the lowest form that any start reached. Other isomers weren't searched for, and may lie lower. The check that follows covers only the members that are marked as within it. On 36 measured adiabatic electron affinities of transition metals' compounds (mostly oxides and carbonyls, with only two halides), ωB97M-V is off by a mean of 0.20 eV (9.8%), which passes the limit of 12% that was set beforehand, as do its trends."], "members": [{"member": "ZrH", "note": "It's within the check. The doublet of ZrH lies too close to its quartet to be sure of its spin. In the reference determinant of B2GP-PLYP-D3(BJ), ZrH⁻ is a mixture of spins (⟨S²⟩ is 2.27, against 2.00 for a pure triplet), which makes B2GP-PLYP-D3(BJ) less sure.", "ωB97M-V": 0.76, "PBE0-D3(BJ)": 0.62, "r²SCAN-D4": 0.61, "B2GP-PLYP-D3(BJ)": 0.69, "CCSD(T)": 0.94}, {"member": "ZrHF", "note": "In the reference determinant of CCSD(T), ZrHF⁻ is a mixture of spins (⟨S²⟩ is 0.93, against 0.75 for a pure doublet), which makes CCSD(T) and B2GP-PLYP-D3(BJ) less sure.", "ωB97M-V": 0.84, "PBE0-D3(BJ)": 0.75, "r²SCAN-D4": 0.75, "B2GP-PLYP-D3(BJ)": 0.74, "CCSD(T)": 0.99}, {"member": "ZrHF2", "ωB97M-V": 0.82, "PBE0-D3(BJ)": 0.8, "r²SCAN-D4": 0.85, "B2GP-PLYP-D3(BJ)": 0.81, "CCSD(T)": 0.93}, {"member": "ZrHF3", "ωB97M-V": 0.54, "PBE0-D3(BJ)": 0.54, "r²SCAN-D4": 0.56, "B2GP-PLYP-D3(BJ)": 0.5, "CCSD(T)": 0.51}], "agreement": {"margin": 0.05, "all methods": {"on_each_member's_sign": {"agree": 4, "disagree": 0}, "on_each_pair's_order": {"agree": 2, "disagree": 1, "too_close_to_tell": 3}}, "PBE0-D3(BJ) against ωB97M-V": {"on_each_member's_sign": {"agree": 4, "disagree": 0}, "on_each_pair's_order": {"agree": 5, "disagree": 0, "too_close_to_tell": 1}, "mean_difference": -0.0625, "mean_absolute_difference_as_percent_of_the_mean_size": 8.4, "mean_absolute_difference_in_changes_between_members_as_percent_of_their_mean_size": 51.0}, "r²SCAN-D4 against ωB97M-V": {"on_each_member's_sign": {"agree": 4, "disagree": 0}, "on_each_pair's_order": {"agree": 4, "disagree": 0, "too_close_to_tell": 2}, "mean_difference": -0.0475, "mean_absolute_difference_as_percent_of_the_mean_size": 9.8, "mean_absolute_difference_in_changes_between_members_as_percent_of_their_mean_size": 67.7}, "B2GP-PLYP-D3(BJ) against ωB97M-V": {"on_each_member's_sign": {"agree": 4, "disagree": 0}, "on_each_pair's_order": {"agree": 4, "disagree": 0, "too_close_to_tell": 2}, "mean_difference": -0.055, "mean_absolute_difference_as_percent_of_the_mean_size": 7.4, "mean_absolute_difference_in_changes_between_members_as_percent_of_their_mean_size": 31.3}, "CCSD(T) against ωB97M-V": {"on_each_member's_sign": {"agree": 4, "disagree": 0}, "on_each_pair's_order": {"agree": 3, "disagree": 0, "too_close_to_tell": 3}, "mean_difference": 0.103, "mean_absolute_difference_as_percent_of_the_mean_size": 15.9, "mean_absolute_difference_in_changes_between_members_as_percent_of_their_mean_size": 69.8}}}, {"quantity": "the peak of the total cross section for ionisation by electrons, in Å²", "methods_and_checks": ["The binary-encounter-Bethe (BEB) model, on PySCF's Hartree–Fock orbitals with its threshold moved to DFT's ionisation energy, or on G₀W₀'s levels from ωB97X-D3(BJ). Both have core potentials beyond Ne. On 1 measured peak cross section of a transition metal's compound, BEB on Hartree–Fock's levels is off by 0.30 Å² (2.0%), but that is too few to judge."], "members": [{"member": "ZrH", "note": "The doublet of ZrH lies too close to its quartet to be sure of its spin.", "BEB on Hartree–Fock's levels": 7.34, "BEB on G₀W₀'s levels": 8.27}, {"member": "ZrHF", "BEB on Hartree–Fock's levels": 6.48, "BEB on G₀W₀'s levels": 7.46}, {"member": "ZrHF2", "BEB on Hartree–Fock's levels": 6.4, "BEB on G₀W₀'s levels": 7.44}, {"member": "ZrHF3", "BEB on Hartree–Fock's levels": 6.57, "BEB on G₀W₀'s levels": 7.85}], "agreement": {"BEB on G₀W₀'s levels against BEB on Hartree–Fock's levels": {"on_each_member's_sign": {"agree": 4, "disagree": 0}, "on_each_pair's_order": {"agree": 6, "disagree": 0}, "mean_difference": 1.06, "mean_absolute_difference_as_percent_of_the_mean_size": 15.8, "mean_absolute_difference_in_changes_between_members_as_percent_of_their_mean_size": 38.1}}}, {"quantity": "the mean static electronic polarisability, in Å³", "methods_and_checks": ["ωB97M-V without its VV10 term, in PySCF, with all electrons in x2c-TZVPPall and diffuse functions. The polarisability is the electronic part alone, from the dipole in small static fields. The check that follows covers only the members that are marked as within it. On 16 measured polarisabilities (of hydrides, halides, three metallocenes and OsO4), ωB97M-V is off by a mean of 0.31 Å³ (3.6%), which passes the limit of 6% that was set beforehand, as do its trends."], "members": [{"member": "ZrH", "note": "The doublet of ZrH lies too close to its quartet to be sure of its spin.", "ωB97M-V": 17.3}, {"member": "ZrHF", "ωB97M-V": 12.4}, {"member": "ZrHF2", "ωB97M-V": 7.59}, {"member": "ZrHF3", "ωB97M-V": 5.85}]}]}